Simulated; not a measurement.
{"formula": "Eu4Os6O19", "space_group": "I23", "property": "Bader charges", "method": {"name": "r²SCAN, with Bader's analysis of the density", "program": "our DFT code", "known_error": "In our tests on over 100 crystals, our DFT code's and VASP's mean charges of an element differed by 0.01 e in the median, and by about 0.3 e at most, in perchlorates, where our DFT code's match a calculation with all the electrons."}, "notes": ["Sites are numbered by element in the order of the structure's list, and are given only where an element's atoms differ by 0.05 e or more.", "A Bader charge is not an oxidation state: in a salt it's usually smaller, and in an alloy it also counts how the atoms share the space.", "Our own script averages the atoms' charges, and gives any maximum of the density on a bond between two like atoms of a non-metal or metalloid to those atoms.", "Electrons between the atoms, as in an electride, count as an atom's unless the density has a maximum there.", "The values leave out spin–orbit coupling.", "The remaining notes are on the crystal's structure and ground state.", "r²SCAN can make the volume of a compound of divalent Eu 5% too small. It also binds trivalent Eu too weakly, by about 0.6 eV for each Eu atom beyond its usual error, in our test against measurement.", "The magnetic orders were compared without spin–orbit coupling, which is strong on Os, and can change which is lowest.", "r²SCAN can give a metal moments that are too large, or that the real one lacks, and can choose the wrong order."], "caution": "The crystal's structure or ground state is in some doubt; see the notes after the results.", "values": {"mean_charges_e": {"Eu": 1.98, "Os": 2.16, "O": -1.1}, "charges_of_unlike_sites_e": {"O1": -1.38, "O2": -1.09, "O3": -1.08}, "mean_basin_volumes_Å3": {"Eu": 17.2, "Os": 10.4, "O": 12.6}}, "structure": {"cell": {"a": 9.049}, "sites": [["Eu", "8c", 0.1516, 0.1516, 0.1516], ["Os", "12e", 0.3635, 0.5, 0], ["O", "2a", 0, 0, 0], ["O", "12d", 0.3256, 0, 0], ["O", "24f", -0.0044, 0.3465, 0.2848]], "relaxed_in": "r²SCAN", "starting_structure": "a guess, made by putting other elements into another crystal's structure, and relaxing or resizing it with learned potentials"}, "ground_state": {"method": "r²SCAN", "program": "our DFT code", "energy_above_hull_meV_per_atom": 0, "magnetic_order": "antiferromagnetic"}, "notes_on_the_results": {"notes": ["The remaining notes are on the crystal's structure and ground state.", "Its Eu has a moment of about 6 μB, which marks it as trivalent, or nearly so. The real trivalent ion has no moment in its ground state, since its orbital moment, which is left out here, cancels its spin. r²SCAN also puts its one empty majority-spin 4f level at or just above the Fermi level, which closes any real gap or makes it far too narrow.", "r²SCAN puts europium's filled 4f states too high, which often closes a gap. In that functional the crystal's electrons nearly fill whole bands, so the real one may well be a semiconductor."]}, "run_times": {"this_property": ["Our DFT code, r²SCAN single point with Bader charges (58 atoms, 128 k-points, spin-polarised): 3.8 min on 16 vCPUs (Intel Xeon)."]}}